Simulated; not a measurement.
{"formula": "Ca2LaSc", "space_group": "P4mm", "property": "magnetic ground state among collinear orders", "method": {"name": "r²SCAN", "program": "dft", "known_error": "On metals with no moment on V to Ni or in an f shell in our tests, it told rightly whether a magnet has a net moment or is an antiferromagnet in 4 of 7, gave moments to 7 of 18 that have no magnetic order, and made weak magnets' moments several times too large. Its competing phases and elements may have used any of our builds. Put on one zero, their energies agreed within 0.13 meV per atom in nine of ten, but about one magnetic run in fifty ended in another state."}, "notes": ["The moments are spins alone, and a site's is that within a sphere whose radius is about 0.4 of its atom's shortest bond.", "A label such as Ca1 counts that element's sites, in the structure's order."], "caution": "Some of these results are doubtful; see the notes after them.", "values": {"magnetic_order": "ferromagnetic", "kind_of_order_is_decided_in_this_method": false, "net_moment_μB_per_formula_unit": 0.15, "magnetisation_T": 0.012, "site_moments_μB": {"Ca1": -0.04, "Ca2": -0.04, "La": 0.11, "Sc": 0.1}, "spin_polarisation_at_fermi_level_percent": -13, "list_of_orders": [{"order": "parallel spins", "energy_meV_per_magnetic_atom": 0}, {"order": "no moments", "energy_meV_per_magnetic_atom": 2.9}]}, "structure": {"cell": {"a": 3.849, "c": 9.931}, "sites": [["Ca", "1a", 0, 0, 0], ["Ca", "1b", 0.5, 0.5, 0.287], ["La", "1a", 0, 0, 0.5716], ["Sc", "1b", 0.5, 0.5, 0.7745]], "relaxed_in": "r²SCAN", "starting_structure": "a calculated one from the Alexandria database"}, "ground_state": {"method": "r²SCAN", "program": "dft", "energy_above_hull_meV_per_atom": 94}, "notes_on_the_results": {"notes": ["By their coarse meshes of k-points, the list's energies can be several meV off.", "The polarisation is averaged over about 0.1 eV, and is negative since it favours the minority spin.", "The magnetic order is undecided, since the lowest states are too close to rank with confidence. The values are for one of them. DFT often gives a metal weak moments that the real one lacks, so this one's may not be real.", "No state is clearly lower than this one, of those found from five collinear starts. The list's distances and energies, per La or Sc atom, are from rougher runs with fewer k-points, on the structure relaxed from parallel spins. With the two compared states relaxed and with the full k-points, the best other state lies 1.6 meV per La or Sc atom higher. One rougher run, whose opposed spins are slight within the atomic spheres, ended 1.7 meV per La or Sc atom below parallel spins, and isn't counted among the other states."]}}